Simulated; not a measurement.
{"formula": "GaGeF5", "space_group": "Immm", "property": "Seebeck coefficient against doping and temperature", "of": {"carriers": "electrons"}, "method": {"name": "Boltzmann equation at a constant relaxation time, on r²SCAN's bands with spin–orbit coupling", "program": "The DFT code and BoltzTraP2 26.3.1", "known_error": "In our only tests with gaps over 1 eV in r²SCAN, on three oxides and TiCoSb, whose gaps reach 2.2 eV, it fell short of all 14 measured coefficients, typically by a third."}, "notes": ["BoltzTraP2 interpolated the bands from 271 k-points that symmetry leaves distinct, and misses further points near the edges by about 1 meV.", "Each mass is that of one parabolic band with as many electrons and the same conductivity or Seebeck coefficient.", "The values without an axis are for grains of all orientations side by side.", "While one sign of carrier conducts, the coefficient depends on how the relaxation time changes with energy, and not on its length. The second set of values has scattering in proportion to the density of states, which in doped crystals missed measurements by more, nearly always falling short, and sometimes had the wrong sign.", "The highest power factor is sought among the dopings of 10¹⁷ to 10²¹ per cm³ that give the coefficient the carriers' own sign, and leave the Fermi level within 0.5 eV of the gap.", "Doping only moves the Fermi level in the static crystal's bands, which is crude at 10²¹ per cm³. Phonon drag and polarons are left out, and whether the crystal can be so doped or so heated isn't calculated.", "The remaining notes are on the crystal's structure and ground state.", "The gap of a halide in r²SCAN is typically 25 to 35% too narrow, by our tests."], "values": {"net_doping_per_cm3": [1e+18, 1e+19, 1e+20, 1e+21], "seebeck_coefficient_microvolt_per_K": {"300 K": [-539, -343, -163, -46], "600 K": [-637, -439, -247, -84], "900 K": [-688, -490, -294, -114]}, "seebeck_coefficient_with_scattering_by_density_of_states_microvolt_per_K": {"300 K": [-478, -283, -111, -38], "600 K": [-578, -381, -194, -67], "900 K": [-638, -440, -248, -91]}, "seebeck_coefficient_by_axis_microvolt_per_K": {"a": {"300 K": [-544, -348, -169, -50], "600 K": [-646, -448, -256, -91], "900 K": [-698, -499, -304, -123]}, "b": {"300 K": [-542, -345, -166, -46], "600 K": [-640, -442, -249, -83], "900 K": [-687, -489, -293, -108]}, "c": {"300 K": [-515, -318, -132, 0], "600 K": [-584, -386, -190, -18], "900 K": [-622, -423, -226, -39]}}, "conductivity_over_relaxation_time_1e18_per_ohm_m_s": {"300 K": [0.034, 0.34, 3.3, 28], "600 K": [0.032, 0.32, 3.1, 27], "900 K": [0.03, 0.3, 2.9, 26]}, "conductivity_over_relaxation_time_by_axis_1e18_per_ohm_m_s": {"a": {"300 K": [0.049, 0.49, 4.8, 46], "600 K": [0.048, 0.48, 4.7, 45], "900 K": [0.047, 0.47, 4.6, 45]}, "b": {"300 K": [0.04, 0.4, 3.9, 35], "600 K": [0.038, 0.38, 3.7, 33], "900 K": [0.035, 0.35, 3.5, 32]}, "c": {"300 K": [0.014, 0.14, 1.2, 3.7], "600 K": [0.0096, 0.095, 0.86, 3.5], "900 K": [0.0068, 0.067, 0.62, 3.0]}}, "fermi_level_above_the_conduction_band_bottom_eV": {"300 K": [-0.1, -0.04, 0.04, 0.22], "600 K": [-0.25, -0.13, 0.0, 0.21], "900 K": [-0.43, -0.25, -0.06, 0.19]}, "conductivity_mass_in_electron_masses": {"300 K": [0.82, 0.82, 0.85, 1.0], "600 K": [0.89, 0.89, 0.91, 1.0], "900 K": [0.95, 0.95, 0.97, 1.1]}, "seebeck_mass_in_electron_masses": {"300 K": [1.4, 1.4, 1.5, 1.5], "600 K": [1.5, 1.5, 1.5, 1.5], "900 K": [1.5, 1.5, 1.5, 1.4]}, "highest_power_factor_over_relaxation_time_1e10_W_per_m_K2_s": {"300 K": 9.4, "600 K": 24, "900 K": 38}, "doping_at_that_power_factor_per_cm3": {"300 K": 2e+20, "600 K": 4e+20, "900 K": 5e+20}, "seebeck_coefficient_at_that_power_factor_microvolt_per_K": {"300 K": -112, "600 K": -147, "900 K": -162}, "gap_of_these_bands_eV": 3.63}, "structure": {"cell": {"a": 3.815, "b": 6.523, "c": 7.962}, "sites": [["Ga", "2a", 0, 0, 0], ["Ge", "2c", 0.5, 0.5, 0], ["F", "2b", 0, 0.5, 0.5], ["F", "4g", 0, 0.2915, 0], ["F", "4i", 0, 0, 0.2342]], "relaxed_in": "r²SCAN", "starting_structure": "a calculated one from the Alexandria database"}, "ground_state": {"method": "r²SCAN", "program": "dft", "energy_above_hull_meV_per_atom": 119, "magnetic_order": "none"}, "notes_on_the_results": {"notes": ["The bands have a gap of 3.63 eV, against a gap of 3.63 eV without spin–orbit coupling.", "Within 0.3 eV of their bottom, the conduction bands have minima at the zone-boundary point k = (0, 0.5, 0.5) (2 valleys). Here k is in the reciprocal axes of the conventional cell. Valleys with a barrier of under 15 meV between them count as one."]}, "run_times": {"this_property": ["r²SCAN+SOC single point with band energies, 3 runs (7 atoms, 96 k-points): from 5 s (bands at 39 k-points) to 14 s (bands at 201 k-points) on 16 vCPUs (Intel Xeon), summing to 29 s.", "BoltzTraP2, band interpolation and Boltzmann transport (7 atoms, 2 bands, 271 irreducible k-points): 4 s on 4 vCPUs (AMD EPYC).", "BoltzTraP2, band interpolation and search for valleys (7 atoms, 2 bands, 271 irreducible k-points): 3 s on 4 vCPUs (AMD EPYC).", "Together these used 8.2 vCPU-minutes."]}}